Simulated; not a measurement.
{"formula": "Zr2GaSi", "space_group": "Amm2", "property": "electric field gradients and quadrupole couplings", "method": {"name": "r²SCAN", "program": "dft", "known_error": "In our tests on 74 crystals, 83 quadrupole couplings of various elements lay typically 10% from the measured ones, and within 25% four times in five, though small ones can be far off."}, "notes": ["The gradients are for atoms at rest. Vzz is the tensor's principal value of largest size. A coupling is the size of eQVzz/h, for the isotope's tabulated quadrupole moment Q (Stone, IAEA, INDC(NDS)-0833, 2021). A site's number counts its element's sites in the structure's order."], "caution": "Some of these results are doubtful; see the notes after them.", "structure": {"cell": {"a": 3.801, "b": 3.848, "c": 10.081}, "sites": [["Zr", "2a", 0, 0, 0], ["Zr", "2b", 0.5, 0, 0.2869], ["Ga", "2a", 0, 0, 0.7241], ["Si", "2b", 0.5, 0, 0.5629]], "relaxed_in": "r²SCAN", "starting_structure": "a calculated one, made by putting other elements into a structure from the Materials Project or the Crystallography Open Database and relaxing it with the learned potential PET-OMat"}, "values": {"sites": {"Zr1": {"Vzz_1e21_V_per_m2": -2.69, "asymmetry": 0.34, "isotope": "91Zr", "quadrupole_coupling_size_MHz": 11.5, "highest_NQR_line_MHz": 3.37}, "Zr2": {"Vzz_1e21_V_per_m2": -1.26, "asymmetry": 0.86, "isotope": "91Zr", "quadrupole_coupling_size_MHz": 5.34, "highest_NQR_line_MHz": 1.45}, "Ga": {"Vzz_1e21_V_per_m2": -3.26, "asymmetry": 0.62, "Vzz_axis": "along b", "isotope": "69Ga", "quadrupole_coupling_size_MHz": 13.5, "highest_NQR_line_MHz": 7.15}, "Si": {"Vzz_1e21_V_per_m2": -1.44, "asymmetry": 0.23}}}, "ground_state": {"method": "r²SCAN", "program": "dft", "energy_above_hull_meV_per_atom": 8, "magnetic_order": "none"}, "notes_on_the_results": {"notes": ["By Löwdin's projections, Ga's p orbital along the axis of Vzz holds 0.93 electrons, and the two across it 0.82 each on average. These counts move charge from anions to cations, so they compare only between sites with like neighbours, and to about 0.03 electron. In our tests an imbalance of under 0.2 electron followed the gradient poorly.", "At Zr1, Zr2 and Si, a coarser mesh of k-points may change the gradient by up to a quarter, or by 0.04 × 10²¹ V/m² where it is small.", "Where the asymmetry is near 1, Vzz's sign and axis say little.", "The remaining notes are on the crystal's structure and ground state.", "The crystal lies 8 meV per atom above another structure of this formula, one from Alexandria in space group P2_1/m."]}, "run_times": {"this_property": ["r²SCAN single point with electric field gradients, 2 runs (4 atoms): 15 s (5,400 k-points) and 30 s (13,440 k-points) on 16 vCPUs (AMD EPYC).", "r²SCAN single point (4 atoms, 2,880 k-points): 38 s on 4 vCPUs (AMD EPYC).", "Together these used 15 vCPU-minutes."]}}